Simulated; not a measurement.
{"material": "amorphous Co₈₀B₁₀Si₁₀", "nominal_atomic_percent": {"B": 10.0, "Co": 80.0, "Si": 10.0}, "how_its_cells_were_made": "The learned potential PET-OMat-S 1.0 cooled 4 melts of about 100 atoms (starting temperature 2400 to 2900 K) at 66 to 79 K/ps, with its pressure corrected to DFT's, to 45% of their starting temperature, and then to 300 K in a few ps. VASP, in r²SCAN at one k-point, with collinear spin from a ferromagnetic start, then relaxed each glass's atoms and volume at 0 K. So fast a quench leaves more disorder than a real glass has, and the composition may really crystallise or unmix.", "cell": "Number 1 of 4. One cell's values scatter about the glass's.", "atoms_in_the_cell": {"B": 10, "Co": 80, "Si": 10}, "structure": {"method": "A learned potential's quench, relaxed in r²SCAN by VASP.", "cubic_cell_side_angstrom": 10.133, "positions_angstrom": {"B": [[5.92, 4.51, 6.99], [1.4, 0.73, 1.13], [8.74, 4.6, 7.87], [9.48, 6.67, 4.02], [0.58, 0.59, 8.42], [0.94, 5.77, 9.8], [9.58, 0.7, 4.56], [1.85, 1.34, 2.77], [9.26, 8.34, 9.37], [0.96, 2.75, 6.43]], "Co": [[6.39, 3.0, 0.23], [0.84, 2.32, 4.39], [2.34, 4.44, 3.32], [3.27, 6.02, 4.86], [4.09, 3.97, 6.09], [4.68, 4.15, 3.78], [3.97, 9.65, 5.92], [5.18, 7.9, 4.22], [5.05, 1.79, 5.67], [8.75, 3.72, 1.46], [6.43, 8.0, 6.42], [3.35, 2.25, 3.89], [4.94, 2.34, 1.96], [1.13, 7.24, 8.51], [0.02, 8.73, 4.68], [1.85, 8.1, 6.1], [10.0, 8.9, 7.57], [7.54, 8.91, 8.41], [2.52, 3.41, 7.91], [6.8, 8.11, 2.18], [10.12, 7.39, 0.75], [8.71, 6.82, 7.96], [2.15, 1.45, 9.53], [3.39, 0.67, 1.62], [7.68, 7.52, 4.41], [3.61, 6.34, 2.55], [4.42, 0.16, 3.67], [4.83, 9.08, 8.14], [2.62, 3.03, 1.51], [8.59, 6.11, 2.18], [5.67, 5.84, 5.26], [4.7, 4.59, 1.35], [8.63, 2.61, 3.77], [1.66, 4.33, 5.57], [6.76, 3.79, 2.71], [0.1, 2.49, 8.1], [1.63, 8.99, 2.18], [0.39, 0.71, 6.3], [9.33, 3.7, 5.95], [5.31, 2.84, 8.0], [0.01, 6.45, 5.94], [0.81, 5.18, 1.6], [6.93, 4.92, 8.73], [1.22, 6.82, 3.28], [2.61, 1.74, 6.04], [10.08, 0.54, 2.61], [8.33, 9.33, 6.04], [7.64, 7.2, 0.05], [7.54, 2.88, 7.45], [9.16, 5.35, 9.86], [0.55, 4.92, 7.89], [2.24, 9.6, 7.83], [7.97, 1.44, 5.65], [4.46, 5.14, 8.37], [6.3, 1.74, 3.72], [10.13, 4.65, 3.76], [4.84, 0.96, 9.84], [6.3, 0.59, 7.32], [7.97, 10.01, 3.51], [8.66, 0.79, 7.92], [2.84, 5.11, 0.01], [0.84, 9.39, 9.9], [9.8, 1.42, 0.19], [6.0, 6.07, 2.9], [4.18, 7.37, 6.51], [0.88, 3.62, 9.99], [6.01, 0.23, 1.8], [5.92, 8.91, 0.06], [8.43, 9.49, 0.8], [2.32, 7.23, 0.78], [1.88, 0.12, 4.44], [7.97, 5.12, 4.23], [6.64, 3.54, 5.28], [4.93, 6.77, 0.44], [3.45, 7.27, 8.73], [7.18, 0.94, 9.64], [7.62, 5.56, 6.44], [2.95, 8.26, 4.03], [3.26, 9.25, 10.02], [4.35, 8.56, 1.99]], "Si": [[6.9, 5.22, 0.85], [6.02, 7.0, 8.43], [0.47, 2.81, 2.15], [2.54, 5.77, 7.13], [9.3, 8.32, 2.62], [7.94, 1.56, 1.76], [6.24, 9.85, 5.02], [3.96, 3.08, 9.8], [3.88, 1.09, 7.78], [8.54, 3.13, 9.46]]}}, "density": {"method": "The volume that VASP's r²SCAN gave after the learned potential's quench.", "known_error": "Against 31 measured amorphous metals it was 3% high on average, and its root-mean-square error in a change was 9%.", "g_per_cm3": 8.14}}